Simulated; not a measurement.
{"material": "amorphous Al₀.₈Sc₀.₂O₁.₅ on GaN", "family": "amorphous insulators on GaN and silicon carbide", "design": {"channel": "GaN", "host": "Al", "guest": "Sc", "share": 0.2, "nitrogen": 0}, "what": "one periodic stack of amorphous Al₀.₈Sc₀.₂O₁.₅ and GaN(0001), with two interfaces", "formula": "Al40Ga120Sc10H18N120O84", "method": "Quenched from the melt with the learned potential PET-MAD, and partly relaxed in r²SCAN with the channel's inner planes held. The barriers use this stack's line-up, HSE06 edges for the channel, and dielectric-dependent PBE0 edges for the vibrating glass. The channel is two mirrored halves, whose backs are capped with hydrogen and face each other across a gap.", "check_against_measurements": {"summary": "Barriers for holes were compared with 18 photoemission values from three groups, mostly of simple oxides on GaN. A change of insulator within one group's values was 0.63 eV off, against 1.03 eV for predicting no change, but among the metal oxides alone it was hardly better than predicting no change. Barriers for electrons failed the same check (1.6 eV off, no better than no change), and oxynitrides, the interface's own dipole and the other properties are unchecked.", "properties": {"barrier for holes": {"bar": "missed, with an error in a change of 0.63 eV, where 0.5 was allowed and predicting no change gives 1.03", "least_change_taken_as_resolved": "0.65 eV"}}, "failed": {"barrier for electrons": "an error in a change of 1.63 eV, against a bar of 0.50 and 1.60 for predicting no change"}}, "known_limit": "Against 12 measured cases on GaN and SiC, ten of this method's conduction edges were within about 0.8 eV, as often high as low. MgO's was about 3 eV too low, and that of an oxide of Al and Ti 1.5 eV too high. So a change in the barrier for electrons between insulators was no better than predicting none.", "caveats": ["By our own rule, a cell is partly crystallised if its cations' strongest Bragg peak is over half a perfect crystal's. Glassy ones have 0.15 to 0.4 of it, and some lie between.", "The hybrid's gaps of these glasses can miss those of real films by about 2 eV either way. Silica's is 9.9 eV against a measured 8.9 (Afanas'ev and Stesmans, 2000), and MgO's barriers on GaN are 2.3 eV for holes and 0.1 for electrons, against a measured 1.2 and 2.8 (Supardan and colleagues, 2019)."], "against_photoemission": "This very pair wasn't compared. In the check's Al₂O₃ on GaN, the insulator's conduction edge over the channel's valence edge is 0.13 eV above the median of 3 series of measurements (whose values span 0.8 eV), and the barrier for holes is within 0.1 eV of the median of 2 series of measurements (whose values span 0.8 eV). This design may miss by another amount.", "quench_ps": 13.8, "partly_crystallised": false, "strongest_bragg_peak_of_the_cations": 0.235, "barriers_ev": {"electrons": 3.506, "holes": 0.323}, "r2scan_gap_at_one_k_point_ev": 0.932, "largest_force_left_ev_angstrom": 0.061, "structure_from_learned_potential": {"lattice_angstrom": [[9.567, 5.524, 0.0], [-9.567, 5.524, 0.0], [0.0, 0.0, 47.157]], "sites_fractional": [["Ga", 0.0069, 0.5061, 0.5973], ["Ga", 0.1636, 0.8302, 0.5957], ["Ga", 0.0015, 0.0029, 0.5932], ["Ga", 0.169, 0.3409, 0.5946], ["Ga", 0.3377, 0.6673, 0.5964], ["Ga", 0.33, 0.1658, 0.5907], ["Ga", 0.4997, 0.5005, 0.593], ["Ga", 0.669, 0.8344, 0.5922], ["Ga", 0.4991, 0.005, 0.5943], ["Ga", 0.6679, 0.3364, 0.5952], ["Ga", 0.8377, 0.6695, 0.5956], ["Ga", 0.83, 0.1674, 0.5942], ["N", 0.1731, 0.6706, 0.5816], ["N", 0.3286, 0.9981, 0.581], ["N", 0.1663, 0.171, 0.5809], ["N", 0.3346, 0.5027, 0.5802], ["N", 0.501, 0.8372, 0.582], ["N", 0.4985, 0.3306, 0.5802], ["N", 0.6696, 0.667, 0.5808], ["N", 0.8355, 0.0026, 0.5803], ["N", 0.6657, 0.1699, 0.581], ["N", 0.8376, 0.5013, 0.5822], ["N", 0.002, 0.8368, 0.5813], ["N", 0.9986, 0.3353, 0.5824], ["Ga", 0.1676, 0.6669, 0.5404], ["Ga", 0.3323, 0.9986, 0.5394], ["Ga", 0.1662, 0.1676, 0.5392], ["Ga", 0.3334, 0.5007, 0.5395], ["Ga", 0.4991, 0.8331, 0.5401], ["Ga", 0.5007, 0.3334, 0.5391], ["Ga", 0.6677, 0.6664, 0.5396], ["Ga", 0.8337, 0.0006, 0.5392], ["Ga", 0.6666, 0.1674, 0.5397], ["Ga", 0.8345, 0.5001, 0.5406], ["Ga", 0.0003, 0.8333, 0.5399], ["Ga", 0.9997, 0.3343, 0.5404], ["N", 0.0, 0.5, 0.5263], ["N", 0.1667, 0.8333, 0.5263], ["N", 0.0, 0.0, 0.5263], ["N", 0.1667, 0.3333, 0.5263], ["N", 0.3333, 0.6667, 0.5263], ["N", 0.3333, 0.1667, 0.5263], ["N", 0.5, 0.5, 0.5263], ["N", 0.6667, 0.8333, 0.5263], ["N", 0.5, 0.0, 0.5263], ["N", 0.6667, 0.3333, 0.5263], ["N", 0.8333, 0.6667, 0.5263], ["N", 0.8333, 0.1667, 0.5263], ["Ga", 0.0, 0.5, 0.4848], ["Ga", 0.1667, 0.8333, 0.4848], ["Ga", 0.0, 0.0, 0.4848], ["Ga", 0.1667, 0.3333, 0.4848], ["Ga", 0.3333, 0.6667, 0.4848], ["Ga", 0.3333, 0.1667, 0.4848], ["Ga", 0.5, 0.5, 0.4848], ["Ga", 0.6667, 0.8333, 0.4848], ["Ga", 0.5, 0.0, 0.4848], ["Ga", 0.6667, 0.3333, 0.4848], ["Ga", 0.8333, 0.6667, 0.4848], ["Ga", 0.8333, 0.1667, 0.4848], ["N", 0.1667, 0.6667, 0.4713], ["N", 0.3333, 1.0, 0.4713], ["N", 0.1667, 0.1667, 0.4713], ["N", 0.3333, 0.5, 0.4713], ["N", 0.5, 0.8333, 0.4713], ["N", 0.5, 0.3333, 0.4713], ["N", 0.6667, 0.6667, 0.4713], ["N", 0.8333, 1.0, 0.4713], ["N", 0.6667, 0.1667, 0.4713], ["N", 0.8333, 0.5, 0.4713], ["N", 0.0, 0.8333, 0.4713], ["N", 1.0, 0.3333, 0.4713], ["Ga", 0.1667, 0.6667, 0.4298], ["Ga", 0.3333, 1.0, 0.4298], ["Ga", 0.1667, 0.1667, 0.4298], ["Ga", 0.3333, 0.5, 0.4298], ["Ga", 0.5, 0.8333, 0.4298], ["Ga", 0.5, 0.3333, 0.4298], ["Ga", 0.6667, 0.6667, 0.4298], ["Ga", 0.8333, 1.0, 0.4298], ["Ga", 0.6667, 0.1667, 0.4298], ["Ga", 0.8333, 0.5, 0.4298], ["Ga", 0.0, 0.8333, 0.4298], ["Ga", 1.0, 0.3333, 0.4298], ["N", 0.0, 0.5, 0.4162], ["N", 0.1667, 0.8333, 0.4162], ["N", 0.0, 0.0, 0.4162], ["N", 0.1667, 0.3333, 0.4162], ["N", 0.3333, 0.6667, 0.4162], ["N", 0.3333, 0.1667, 0.4162], ["N", 0.5, 0.5, 0.4162], ["N", 0.6667, 0.8333, 0.4162], ["N", 0.5, 0.0, 0.4162], ["N", 0.6667, 0.3333, 0.4162], ["N", 0.8333, 0.6667, 0.4162], ["N", 0.8333, 0.1667, 0.4162], ["Ga", 0.0, 0.5, 0.3747], ["Ga", 0.1667, 0.8333, 0.3747], ["Ga", 0.0, 0.0, 0.3747], ["Ga", 0.1667, 0.3333, 0.3747], ["Ga", 0.3333, 0.6667, 0.3747], ["Ga", 0.3333, 0.1667, 0.3747], ["Ga", 0.5, 0.5, 0.3747], ["Ga", 0.6667, 0.8333, 0.3747], ["Ga", 0.5, 0.0, 0.3747], ["Ga", 0.6667, 0.3333, 0.3747], ["Ga", 0.8333, 0.6667, 0.3747], ["Ga", 0.8333, 0.1667, 0.3747], ["N", 0.1667, 0.6667, 0.3611], ["N", 0.3333, 1.0, 0.3611], ["N", 0.1667, 0.1667, 0.3611], ["N", 0.3333, 0.5, 0.3611], ["N", 0.5, 0.8333, 0.3611], ["N", 0.5, 0.3333, 0.3611], ["N", 0.6667, 0.6667, 0.3611], ["N", 0.8333, 1.0, 0.3611], ["N", 0.6667, 0.1667, 0.3611], ["N", 0.8333, 0.5, 0.3611], ["N", 0.0, 0.8333, 0.3611], ["N", 1.0, 0.3333, 0.3611], ["H", 0.3333, 1.0, 0.3395], ["H", 0.1667, 0.1667, 0.3395], ["H", 0.3333, 0.5, 0.3395], ["H", 0.5, 0.8333, 0.3395], ["H", 0.6667, 0.6667, 0.3395], ["H", 0.6667, 0.1667, 0.3395], ["H", 0.8333, 0.5, 0.3395], ["H", 0.0, 0.8333, 0.3395], ["H", 1.0, 0.3333, 0.3395], ["Ga", 0.9986, 0.5003, 0.0011], ["Ga", 0.1637, 0.8313, 0.0019], ["Ga", 0.0036, 0.9955, 0.0], ["Ga", 0.1659, 0.3289, 0.0017], ["Ga", 0.3278, 0.6557, 0.0021], ["Ga", 0.3373, 0.1702, 0.0005], ["Ga", 0.5018, 0.4984, 0.9981], ["Ga", 0.6645, 0.8288, 0.0062], ["Ga", 0.4904, 0.994, 0.9963], ["Ga", 0.668, 0.3402, 0.9974], ["Ga", 0.8385, 0.6664, 0.9978], ["Ga", 0.8318, 0.1678, 0.0065], ["N", 0.1655, 0.6643, 0.0151], ["N", 0.3329, 1.0, 0.0136], ["N", 0.1653, 0.1633, 0.0143], ["N", 0.3342, 0.4947, 0.0144], ["N", 0.4972, 0.8302, 0.0126], ["N", 0.5046, 0.3353, 0.0143], ["N", 0.6722, 0.6669, 0.0132], ["N", 0.8335, 0.9994, 0.0125], ["N", 0.6606, 0.1633, 0.0105], ["N", 0.8335, 0.5, 0.0139], ["N", 0.9978, 0.8302, 0.0148], ["N", 0.9985, 0.3325, 0.015], ["Ga", 0.166, 0.6665, 0.0558], ["Ga", 0.3332, 0.0005, 0.0548], ["Ga", 0.1672, 0.1662, 0.0553], ["Ga", 0.3344, 0.4991, 0.0554], ["Ga", 0.4981, 0.8335, 0.0554], ["Ga", 0.5008, 0.3339, 0.0548], ["Ga", 0.6676, 0.6641, 0.0552], ["Ga", 0.8351, 0.9998, 0.0563], ["Ga", 0.6632, 0.1668, 0.0546], ["Ga", 0.833, 0.5002, 0.0548], ["Ga", 0.9993, 0.832, 0.0554], ["Ga", 0.0017, 0.3353, 0.0563], ["N", 0.0, 0.5, 0.0686], ["N", 0.1667, 0.8333, 0.0686], ["N", 0.0, 0.0, 0.0686], ["N", 0.1667, 0.3333, 0.0686], ["N", 0.3333, 0.6667, 0.0686], ["N", 0.3333, 0.1667, 0.0686], ["N", 0.5, 0.5, 0.0686], ["N", 0.6667, 0.8333, 0.0686], ["N", 0.5, 0.0, 0.0686], ["N", 0.6667, 0.3333, 0.0686], ["N", 0.8333, 0.6667, 0.0686], ["N", 0.8333, 0.1667, 0.0686], ["Ga", 0.0, 0.5, 0.1101], ["Ga", 0.1667, 0.8333, 0.1101], ["Ga", 0.0, 0.0, 0.1101], ["Ga", 0.1667, 0.3333, 0.1101], ["Ga", 0.3333, 0.6667, 0.1101], ["Ga", 0.3333, 0.1667, 0.1101], ["Ga", 0.5, 0.5, 0.1101], ["Ga", 0.6667, 0.8333, 0.1101], ["Ga", 0.5, 0.0, 0.1101], ["Ga", 0.6667, 0.3333, 0.1101], ["Ga", 0.8333, 0.6667, 0.1101], ["Ga", 0.8333, 0.1667, 0.1101], ["N", 0.1667, 0.6667, 0.1237], ["N", 0.3333, 1.0, 0.1237], ["N", 0.1667, 0.1667, 0.1237], ["N", 0.3333, 0.5, 0.1237], ["N", 0.5, 0.8333, 0.1237], ["N", 0.5, 0.3333, 0.1237], ["N", 0.6667, 0.6667, 0.1237], ["N", 0.8333, 1.0, 0.1237], ["N", 0.6667, 0.1667, 0.1237], ["N", 0.8333, 0.5, 0.1237], ["N", 0.0, 0.8333, 0.1237], ["N", 1.0, 0.3333, 0.1237], ["Ga", 0.1667, 0.6667, 0.1652], ["Ga", 0.3333, 1.0, 0.1652], ["Ga", 0.1667, 0.1667, 0.1652], ["Ga", 0.3333, 0.5, 0.1652], ["Ga", 0.5, 0.8333, 0.1652], ["Ga", 0.5, 0.3333, 0.1652], ["Ga", 0.6667, 0.6667, 0.1652], ["Ga", 0.8333, 1.0, 0.1652], ["Ga", 0.6667, 0.1667, 0.1652], ["Ga", 0.8333, 0.5, 0.1652], ["Ga", 0.0, 0.8333, 0.1652], ["Ga", 1.0, 0.3333, 0.1652], ["N", 0.0, 0.5, 0.1788], ["N", 0.1667, 0.8333, 0.1788], ["N", 0.0, 0.0, 0.1788], ["N", 0.1667, 0.3333, 0.1788], ["N", 0.3333, 0.6667, 0.1788], ["N", 0.3333, 0.1667, 0.1788], ["N", 0.5, 0.5, 0.1788], ["N", 0.6667, 0.8333, 0.1788], ["N", 0.5, 0.0, 0.1788], ["N", 0.6667, 0.3333, 0.1788], ["N", 0.8333, 0.6667, 0.1788], ["N", 0.8333, 0.1667, 0.1788], ["Ga", 0.0, 0.5, 0.2203], ["Ga", 0.1667, 0.8333, 0.2203], ["Ga", 0.0, 0.0, 0.2203], ["Ga", 0.1667, 0.3333, 0.2203], ["Ga", 0.3333, 0.6667, 0.2203], ["Ga", 0.3333, 0.1667, 0.2203], ["Ga", 0.5, 0.5, 0.2203], ["Ga", 0.6667, 0.8333, 0.2203], ["Ga", 0.5, 0.0, 0.2203], ["Ga", 0.6667, 0.3333, 0.2203], ["Ga", 0.8333, 0.6667, 0.2203], ["Ga", 0.8333, 0.1667, 0.2203], ["N", 0.1667, 0.6667, 0.2339], ["N", 0.3333, 1.0, 0.2339], ["N", 0.1667, 0.1667, 0.2339], ["N", 0.3333, 0.5, 0.2339], ["N", 0.5, 0.8333, 0.2339], ["N", 0.5, 0.3333, 0.2339], ["N", 0.6667, 0.6667, 0.2339], ["N", 0.8333, 1.0, 0.2339], ["N", 0.6667, 0.1667, 0.2339], ["N", 0.8333, 0.5, 0.2339], ["N", 0.0, 0.8333, 0.2339], ["N", 1.0, 0.3333, 0.2339], ["H", 0.3333, 1.0, 0.2555], ["H", 0.1667, 0.1667, 0.2555], ["H", 0.3333, 0.5, 0.2555], ["H", 0.5, 0.8333, 0.2555], ["H", 0.6667, 0.6667, 0.2555], ["H", 0.6667, 0.1667, 0.2555], ["H", 0.8333, 0.5, 0.2555], ["H", 0.0, 0.8333, 0.2555], ["H", 1.0, 0.3333, 0.2555], ["O", 0.6706, 0.5058, 0.8072], ["Al", 0.1897, 0.3423, 0.8898], ["Sc", 0.3492, 0.0319, 0.7297], ["O", 0.8856, 0.6736, 0.9598], ["O", 0.4765, 0.0289, 0.6326], ["O", 0.0154, 0.9796, 0.9621], ["O", 0.2744, 0.5101, 0.8671], ["O", 0.3683, 0.7792, 0.8647], ["O", 0.9529, 0.3883, 0.7858], ["O", 0.6863, 0.0576, 0.7297], ["O", 0.1342, 0.3222, 0.9635], ["O", 0.0656, 0.5476, 0.6343], ["Al", 0.0363, 0.1949, 0.842], ["O", 0.5352, 0.5069, 0.7252], ["Sc", 0.7206, 0.5416, 0.6582], ["O", 0.8164, 0.3592, 0.8393], ["O", 0.8266, 0.6831, 0.7489], ["Al", 0.4706, 0.4971, 0.69], ["O", 0.5229, 0.2173, 0.9134], ["Al", 0.8245, 0.2537, 0.8092], ["Al", 0.5322, 0.922, 0.8536], ["O", 0.7921, 0.1219, 0.6322], ["O", 0.6531, 0.8785, 0.8432], ["Al", 0.2656, 0.2949, 0.7961], ["O", 0.3836, 0.0427, 0.7726], ["Sc", 0.169, 0.1724, 0.9399], ["O", 0.2805, 0.63, 0.9637], ["Al", 0.7205, 0.4534, 0.8384], ["Al", 0.3505, 0.8215, 0.6895], ["Al", 0.9862, 0.7966, 0.8265], ["O", 0.1407, 0.3234, 0.8156], ["Al", 0.7942, 0.6696, 0.7878], ["Al", 0.2505, 0.5004, 0.8299], ["O", 0.6274, 0.6633, 0.7766], ["O", 0.6671, 0.1805, 0.7925], ["Al", 0.2455, 0.0442, 0.7908], ["Sc", 0.0197, 0.7361, 0.7314], ["O", 0.4177, 0.3689, 0.772], ["O", 0.1545, 0.8901, 0.8093], ["O", 0.5318, 0.8896, 0.7776], ["O", 0.0437, 0.3885, 0.6794], ["Al", 0.1525, 0.1872, 0.6492], ["O", 0.6052, 0.6479, 0.6741], ["O", 0.8767, 0.5199, 0.6743], ["O", 0.04, 0.7661, 0.6918], ["O", 0.8736, 0.1299, 0.8207], ["O", 0.9493, 0.0295, 0.7308], ["O", 0.1352, 0.1922, 0.6846], ["Al", 0.2488, 0.6388, 0.8876], ["O", 0.508, 0.3675, 0.6791], ["O", 0.2071, 0.6728, 0.6758], ["O", 0.9407, 0.6487, 0.8016], ["Al", 0.0342, 0.8482, 0.9426], ["O", 0.0859, 0.6142, 0.8727], ["O", 0.549, 0.2341, 0.7329], ["Al", 0.548, 0.8874, 0.7424], ["Al", 0.0113, 0.4159, 0.7492], ["O", 0.0197, 0.2975, 0.8692], ["O", 0.9734, 0.0121, 0.8501], ["Al", 0.5132, 0.0223, 0.7922], ["O", 0.5069, 0.4767, 0.6307], ["O", 0.3248, 0.1905, 0.8155], ["O", 0.6845, 0.8406, 0.6317], ["Al", 0.6623, 0.6712, 0.7404], ["O", 0.309, 0.1588, 0.6371], ["Al", 0.8151, 0.9463, 0.8292], ["O", 0.7887, 0.006, 0.6797], ["Al", 0.1399, 0.4701, 0.9482], ["O", 0.4436, 0.9456, 0.959], ["O", 0.6417, 0.3386, 0.6339], ["O", 0.877, 0.5095, 0.908], ["O", 0.1781, 0.3441, 0.6336], ["O", 0.3501, 0.2071, 0.963], ["O", 0.9672, 0.8027, 0.9078], ["Al", 0.4778, 0.3168, 0.6443], ["O", 0.3456, 0.0831, 0.8727], ["O", 0.1174, 0.3555, 0.736], ["Sc", 0.4852, 0.358, 0.9369], ["Al", 0.6931, 0.2188, 0.7244], ["Al", 0.3592, 0.2229, 0.851], ["Al", 0.8854, 0.3788, 0.6874], ["Al", 0.8351, 0.9957, 0.6455], ["O", 0.3073, 0.4838, 0.6851], ["O", 0.3672, 0.6425, 0.6346], ["O", 0.8667, 0.6747, 0.6337], ["O", 0.7134, 0.2289, 0.686], ["O", 0.1451, 0.9348, 0.7427], ["O", 0.1557, 0.4769, 0.9121], ["Sc", 0.9385, 0.4137, 0.8762], ["Al", 0.1184, 0.0852, 0.7403], ["O", 0.3196, 0.341, 0.9157], ["O", 0.0031, 0.0381, 0.6332], ["O", 0.9899, 0.4791, 0.9615], ["O", 0.5844, 0.0618, 0.8778], ["O", 0.2871, 0.7814, 0.9141], ["Sc", 0.6344, 0.0621, 0.6621], ["Al", 0.0445, 0.5751, 0.7919], ["O", 0.3865, 0.4831, 0.8148], ["O", 0.1846, 0.6134, 0.8161], ["O", 0.0629, 0.1468, 0.9062], ["O", 0.1963, 0.0036, 0.9233], ["Al", 0.9614, 0.6775, 0.8833], ["Al", 0.8546, 0.5085, 0.9447], ["Al", 0.7936, 0.986, 0.7162], ["O", 0.074, 0.6013, 0.7542], ["O", 0.1691, 0.8444, 0.6354], ["Al", 0.1477, 0.3405, 0.7005], ["O", 0.6933, 0.3821, 0.9597], ["O", 0.4398, 0.9595, 0.8261], ["O", 0.8665, 0.3619, 0.7261], ["Al", 0.3158, 0.9961, 0.6483], ["O", 0.5531, 0.3259, 0.8552], ["O", 0.5068, 0.8525, 0.6729], ["Al", 0.0489, 0.677, 0.6607], ["Al", 0.5238, 0.5106, 0.7944], ["Sc", 0.2445, 0.8083, 0.838], ["O", 0.6518, 0.8152, 0.7278], ["Sc", 0.0906, 0.0053, 0.8839], ["Al", 0.4582, 0.3276, 0.7385], ["O", 0.2154, 0.2355, 0.8621], ["O", 0.1567, 0.8105, 0.9629], ["O", 0.3537, 0.9859, 0.6836], ["O", 0.5242, 0.52, 0.961], ["O", 0.8536, 0.8218, 0.8108], ["Al", 0.2942, 0.7852, 0.9502], ["Al", 0.5339, 0.731, 0.6535], ["Al", 0.1965, 0.5204, 0.6563], ["Sc", 0.3728, 0.0124, 0.914], ["O", 0.3937, 0.8608, 0.7254], ["Al", 0.542, 0.1904, 0.8773], ["O", 0.8332, 0.6082, 0.8563], ["O", 0.2958, 0.1911, 0.7271], ["O", 0.1569, 0.1327, 0.7768], ["O", 0.0779, 0.8292, 0.8592]]}, "structure_after_r2scan": {"lattice_angstrom": [[9.567, 5.524, 0.0], [-9.567, 5.524, 0.0], [0.0, 0.0, 47.157]], "sites_fractional": [["Ga", 0.007, 0.5066, 0.5975], ["Ga", 0.1634, 0.8301, 0.5958], ["Ga", 0.0009, 0.0028, 0.5936], ["Ga", 0.1684, 0.3407, 0.5948], ["Ga", 0.3371, 0.6671, 0.5966], ["Ga", 0.3298, 0.166, 0.5913], ["Ga", 0.4981, 0.4997, 0.5931], ["Ga", 0.6682, 0.8342, 0.5926], ["Ga", 0.499, 0.0054, 0.5946], ["Ga", 0.6679, 0.3369, 0.5953], ["Ga", 0.8353, 0.669, 0.5954], ["Ga", 0.8293, 0.167, 0.5946], ["N", 0.1729, 0.6709, 0.5815], ["N", 0.3286, 0.9988, 0.581], ["N", 0.166, 0.1707, 0.581], ["N", 0.3334, 0.5026, 0.5802], ["N", 0.5005, 0.8375, 0.5821], ["N", 0.4981, 0.3303, 0.5801], ["N", 0.6676, 0.6668, 0.5807], ["N", 0.8349, 0.0022, 0.5804], ["N", 0.6656, 0.17, 0.5811], ["N", 0.8377, 0.5016, 0.5822], ["N", 0.0015, 0.8369, 0.5814], ["N", 0.9979, 0.3351, 0.5824], ["Ga", 0.1677, 0.667, 0.5405], ["Ga", 0.3323, 0.9989, 0.5397], ["Ga", 0.1663, 0.1677, 0.5395], ["Ga", 0.3332, 0.5007, 0.5396], ["Ga", 0.499, 0.8333, 0.5403], ["Ga", 0.5005, 0.3332, 0.5393], ["Ga", 0.6674, 0.6665, 0.5397], ["Ga", 0.8337, 0.0006, 0.5395], ["Ga", 0.6666, 0.1675, 0.54], ["Ga", 0.8346, 0.5001, 0.5408], ["Ga", 0.0003, 0.8335, 0.5401], ["Ga", 0.9995, 0.3343, 0.5407], ["N", 0.0, 0.5, 0.5263], ["N", 0.1667, 0.8333, 0.5263], ["N", 0.0, 0.0, 0.5263], ["N", 0.1667, 0.3333, 0.5263], ["N", 0.3333, 0.6667, 0.5263], ["N", 0.3333, 0.1667, 0.5263], ["N", 0.5, 0.5, 0.5263], ["N", 0.6667, 0.8333, 0.5263], ["N", 0.5, 0.0, 0.5263], ["N", 0.6667, 0.3333, 0.5263], ["N", 0.8333, 0.6667, 0.5263], ["N", 0.8333, 0.1667, 0.5263], ["Ga", 0.0, 0.5, 0.4848], ["Ga", 0.1667, 0.8333, 0.4848], ["Ga", 0.0, 0.0, 0.4848], ["Ga", 0.1667, 0.3333, 0.4848], ["Ga", 0.3333, 0.6667, 0.4848], ["Ga", 0.3333, 0.1667, 0.4848], ["Ga", 0.5, 0.5, 0.4848], ["Ga", 0.6667, 0.8333, 0.4848], ["Ga", 0.5, 0.0, 0.4848], ["Ga", 0.6667, 0.3333, 0.4848], ["Ga", 0.8333, 0.6667, 0.4848], ["Ga", 0.8333, 0.1667, 0.4848], ["N", 0.1667, 0.6667, 0.4713], ["N", 0.3333, 1.0, 0.4713], ["N", 0.1667, 0.1667, 0.4713], ["N", 0.3333, 0.5, 0.4713], ["N", 0.5, 0.8333, 0.4713], ["N", 0.5, 0.3333, 0.4713], ["N", 0.6667, 0.6667, 0.4713], ["N", 0.8333, 1.0, 0.4713], ["N", 0.6667, 0.1667, 0.4713], ["N", 0.8333, 0.5, 0.4713], ["N", 0.0, 0.8333, 0.4713], ["N", 1.0, 0.3333, 0.4713], ["Ga", 0.1667, 0.6667, 0.4298], ["Ga", 0.3333, 1.0, 0.4298], ["Ga", 0.1667, 0.1667, 0.4298], ["Ga", 0.3333, 0.5, 0.4298], ["Ga", 0.5, 0.8333, 0.4298], ["Ga", 0.5, 0.3333, 0.4298], ["Ga", 0.6667, 0.6667, 0.4298], ["Ga", 0.8333, 1.0, 0.4298], ["Ga", 0.6667, 0.1667, 0.4298], ["Ga", 0.8333, 0.5, 0.4298], ["Ga", 0.0, 0.8333, 0.4298], ["Ga", 1.0, 0.3333, 0.4298], ["N", 0.0, 0.5, 0.4162], ["N", 0.1667, 0.8333, 0.4162], ["N", 0.0, 0.0, 0.4162], ["N", 0.1667, 0.3333, 0.4162], ["N", 0.3333, 0.6667, 0.4162], ["N", 0.3333, 0.1667, 0.4162], ["N", 0.5, 0.5, 0.4162], ["N", 0.6667, 0.8333, 0.4162], ["N", 0.5, 0.0, 0.4162], ["N", 0.6667, 0.3333, 0.4162], ["N", 0.8333, 0.6667, 0.4162], ["N", 0.8333, 0.1667, 0.4162], ["Ga", 0.0, 0.5, 0.3747], ["Ga", 0.1667, 0.8333, 0.3747], ["Ga", 0.0, 0.0, 0.3747], ["Ga", 0.1667, 0.3333, 0.3747], ["Ga", 0.3333, 0.6667, 0.3747], ["Ga", 0.3333, 0.1667, 0.3747], ["Ga", 0.5, 0.5, 0.3747], ["Ga", 0.6667, 0.8333, 0.3747], ["Ga", 0.5, 0.0, 0.3747], ["Ga", 0.6667, 0.3333, 0.3747], ["Ga", 0.8333, 0.6667, 0.3747], ["Ga", 0.8333, 0.1667, 0.3747], ["N", 0.1667, 0.6667, 0.3611], ["N", 0.3333, 1.0, 0.3611], ["N", 0.1667, 0.1667, 0.3611], ["N", 0.3333, 0.5, 0.3611], ["N", 0.5, 0.8333, 0.3611], ["N", 0.5, 0.3333, 0.3611], ["N", 0.6667, 0.6667, 0.3611], ["N", 0.8333, 1.0, 0.3611], ["N", 0.6667, 0.1667, 0.3611], ["N", 0.8333, 0.5, 0.3611], ["N", 0.0, 0.8333, 0.3611], ["N", 1.0, 0.3333, 0.3611], ["H", 0.3333, 1.0, 0.3395], ["H", 0.1667, 0.1667, 0.3395], ["H", 0.3333, 0.5, 0.3395], ["H", 0.5, 0.8333, 0.3395], ["H", 0.6667, 0.6667, 0.3395], ["H", 0.6667, 0.1667, 0.3395], ["H", 0.8333, 0.5, 0.3395], ["H", 0.0, 0.8333, 0.3395], ["H", 1.0, 0.3333, 0.3395], ["Ga", 0.9991, 0.5, 0.0015], ["Ga", 0.1638, 0.8308, 0.0015], ["Ga", 0.0045, 0.9954, 0.9997], ["Ga", 0.1657, 0.328, 0.0012], ["Ga", 0.3275, 0.6545, 0.0019], ["Ga", 0.3372, 0.1713, 0.9999], ["Ga", 0.5019, 0.4981, 0.9976], ["Ga", 0.6646, 0.8283, 0.0055], ["Ga", 0.49, 0.9937, 0.9961], ["Ga", 0.6679, 0.3405, 0.9973], ["Ga", 0.839, 0.6665, 0.998], ["Ga", 0.8329, 0.1687, 0.0057], ["N", 0.1663, 0.6647, 0.0152], ["N", 0.3328, 0.0004, 0.0133], ["N", 0.1654, 0.1633, 0.0143], ["N", 0.334, 0.494, 0.0142], ["N", 0.4971, 0.8298, 0.0125], ["N", 0.5045, 0.3354, 0.0141], ["N", 0.6723, 0.6669, 0.0132], ["N", 0.8336, 0.9994, 0.0124], ["N", 0.6608, 0.1628, 0.0106], ["N", 0.8339, 0.4999, 0.0142], ["N", 0.9988, 0.8304, 0.0149], ["N", 0.9992, 0.3323, 0.0151], ["Ga", 0.1661, 0.6667, 0.0557], ["Ga", 0.333, 0.0007, 0.0544], ["Ga", 0.1673, 0.1664, 0.055], ["Ga", 0.3342, 0.4988, 0.0551], ["Ga", 0.498, 0.8334, 0.0551], ["Ga", 0.5007, 0.3339, 0.0545], ["Ga", 0.6676, 0.664, 0.0549], ["Ga", 0.8351, 0.9999, 0.0558], ["Ga", 0.6632, 0.1668, 0.0542], ["Ga", 0.8329, 0.5002, 0.0548], ["Ga", 0.9995, 0.832, 0.0552], ["Ga", 0.0017, 0.3351, 0.0562], ["N", 0.0, 0.5, 0.0686], ["N", 0.1667, 0.8333, 0.0686], ["N", 0.0, 0.0, 0.0686], ["N", 0.1667, 0.3333, 0.0686], ["N", 0.3333, 0.6667, 0.0686], ["N", 0.3333, 0.1667, 0.0686], ["N", 0.5, 0.5, 0.0686], ["N", 0.6667, 0.8333, 0.0686], ["N", 0.5, 0.0, 0.0686], ["N", 0.6667, 0.3333, 0.0686], ["N", 0.8333, 0.6667, 0.0686], ["N", 0.8333, 0.1667, 0.0686], ["Ga", 0.0, 0.5, 0.1101], ["Ga", 0.1667, 0.8333, 0.1101], ["Ga", 0.0, 0.0, 0.1101], ["Ga", 0.1667, 0.3333, 0.1101], ["Ga", 0.3333, 0.6667, 0.1101], ["Ga", 0.3333, 0.1667, 0.1101], ["Ga", 0.5, 0.5, 0.1101], ["Ga", 0.6667, 0.8333, 0.1101], ["Ga", 0.5, 0.0, 0.1101], ["Ga", 0.6667, 0.3333, 0.1101], ["Ga", 0.8333, 0.6667, 0.1101], ["Ga", 0.8333, 0.1667, 0.1101], ["N", 0.1667, 0.6667, 0.1237], ["N", 0.3333, 1.0, 0.1237], ["N", 0.1667, 0.1667, 0.1237], ["N", 0.3333, 0.5, 0.1237], ["N", 0.5, 0.8333, 0.1237], ["N", 0.5, 0.3333, 0.1237], ["N", 0.6667, 0.6667, 0.1237], ["N", 0.8333, 1.0, 0.1237], ["N", 0.6667, 0.1667, 0.1237], ["N", 0.8333, 0.5, 0.1237], ["N", 0.0, 0.8333, 0.1237], ["N", 1.0, 0.3333, 0.1237], ["Ga", 0.1667, 0.6667, 0.1652], ["Ga", 0.3333, 1.0, 0.1652], ["Ga", 0.1667, 0.1667, 0.1652], ["Ga", 0.3333, 0.5, 0.1652], ["Ga", 0.5, 0.8333, 0.1652], ["Ga", 0.5, 0.3333, 0.1652], ["Ga", 0.6667, 0.6667, 0.1652], ["Ga", 0.8333, 1.0, 0.1652], ["Ga", 0.6667, 0.1667, 0.1652], ["Ga", 0.8333, 0.5, 0.1652], ["Ga", 0.0, 0.8333, 0.1652], ["Ga", 1.0, 0.3333, 0.1652], ["N", 0.0, 0.5, 0.1788], ["N", 0.1667, 0.8333, 0.1788], ["N", 0.0, 0.0, 0.1788], ["N", 0.1667, 0.3333, 0.1788], ["N", 0.3333, 0.6667, 0.1788], ["N", 0.3333, 0.1667, 0.1788], ["N", 0.5, 0.5, 0.1788], ["N", 0.6667, 0.8333, 0.1788], ["N", 0.5, 0.0, 0.1788], ["N", 0.6667, 0.3333, 0.1788], ["N", 0.8333, 0.6667, 0.1788], ["N", 0.8333, 0.1667, 0.1788], ["Ga", 0.0, 0.5, 0.2203], ["Ga", 0.1667, 0.8333, 0.2203], ["Ga", 0.0, 0.0, 0.2203], ["Ga", 0.1667, 0.3333, 0.2203], ["Ga", 0.3333, 0.6667, 0.2203], ["Ga", 0.3333, 0.1667, 0.2203], ["Ga", 0.5, 0.5, 0.2203], ["Ga", 0.6667, 0.8333, 0.2203], ["Ga", 0.5, 0.0, 0.2203], ["Ga", 0.6667, 0.3333, 0.2203], ["Ga", 0.8333, 0.6667, 0.2203], ["Ga", 0.8333, 0.1667, 0.2203], ["N", 0.1667, 0.6667, 0.2339], ["N", 0.3333, 1.0, 0.2339], ["N", 0.1667, 0.1667, 0.2339], ["N", 0.3333, 0.5, 0.2339], ["N", 0.5, 0.8333, 0.2339], ["N", 0.5, 0.3333, 0.2339], ["N", 0.6667, 0.6667, 0.2339], ["N", 0.8333, 1.0, 0.2339], ["N", 0.6667, 0.1667, 0.2339], ["N", 0.8333, 0.5, 0.2339], ["N", 0.0, 0.8333, 0.2339], ["N", 1.0, 0.3333, 0.2339], ["H", 0.3333, 1.0, 0.2555], ["H", 0.1667, 0.1667, 0.2555], ["H", 0.3333, 0.5, 0.2555], ["H", 0.5, 0.8333, 0.2555], ["H", 0.6667, 0.6667, 0.2555], ["H", 0.6667, 0.1667, 0.2555], ["H", 0.8333, 0.5, 0.2555], ["H", 0.0, 0.8333, 0.2555], ["H", 1.0, 0.3333, 0.2555], ["O", 0.6689, 0.511, 0.8088], ["Al", 0.1792, 0.3435, 0.8889], ["Sc", 0.3503, 0.0359, 0.7297], ["O", 0.888, 0.6738, 0.9605], ["O", 0.4762, 0.0299, 0.6327], ["O", 0.018, 0.9788, 0.9621], ["O", 0.2656, 0.508, 0.8659], ["O", 0.3564, 0.7725, 0.8627], ["O", 0.9473, 0.3976, 0.7857], ["O", 0.6837, 0.0579, 0.73], ["O", 0.1312, 0.3187, 0.9633], ["O", 0.0681, 0.5498, 0.6341], ["Al", 0.033, 0.1998, 0.8412], ["O", 0.5358, 0.5094, 0.725], ["Sc", 0.7211, 0.5426, 0.659], ["O", 0.7985, 0.3433, 0.8374], ["O", 0.8251, 0.6851, 0.749], ["Al", 0.4702, 0.4982, 0.6901], ["O", 0.5138, 0.2189, 0.9129], ["Al", 0.8192, 0.254, 0.8072], ["Al", 0.5185, 0.9195, 0.8544], ["O", 0.7904, 0.1211, 0.6324], ["O", 0.6541, 0.8938, 0.846], ["Al", 0.2615, 0.3063, 0.7947], ["O", 0.3839, 0.0469, 0.7727], ["Sc", 0.1672, 0.1699, 0.9389], ["O", 0.2797, 0.6267, 0.9637], ["Al", 0.7059, 0.4392, 0.8386], ["Al", 0.3508, 0.8221, 0.6904], ["Al", 0.9962, 0.8515, 0.8253], ["O", 0.1348, 0.329, 0.8147], ["Al", 0.7936, 0.6749, 0.7886], ["Al", 0.2432, 0.5063, 0.8288], ["O", 0.6259, 0.6638, 0.7766], ["O", 0.6654, 0.1779, 0.7891], ["Al", 0.2567, 0.0648, 0.7909], ["Sc", 0.0162, 0.7416, 0.7307], ["O", 0.4184, 0.3735, 0.7717], ["O", 0.1633, 0.9184, 0.811], ["O", 0.5258, 0.8864, 0.7785], ["O", 0.0429, 0.3896, 0.6794], ["Al", 0.1503, 0.1892, 0.6498], ["O", 0.6044, 0.6482, 0.6739], ["O", 0.8792, 0.5208, 0.6739], ["O", 0.0368, 0.7704, 0.6908], ["O", 0.8707, 0.1332, 0.8195], ["O", 0.9501, 0.0374, 0.731], ["O", 0.133, 0.1953, 0.6851], ["Al", 0.2432, 0.636, 0.8869], ["O", 0.5088, 0.3697, 0.6791], ["O", 0.2079, 0.6739, 0.6763], ["O", 0.9463, 0.6727, 0.8028], ["Al", 0.0379, 0.8488, 0.9423], ["O", 0.0845, 0.6191, 0.8722], ["O", 0.5482, 0.2371, 0.7325], ["Al", 0.5468, 0.8881, 0.7434], ["Al", 0.0117, 0.4262, 0.7496], ["O", 0.0064, 0.2973, 0.8688], ["O", 0.979, 0.0096, 0.8456], ["Al", 0.5096, 0.0217, 0.7925], ["O", 0.5003, 0.4733, 0.6305], ["O", 0.3271, 0.2094, 0.8148], ["O", 0.6836, 0.8416, 0.6319], ["Al", 0.661, 0.6726, 0.7407], ["O", 0.3086, 0.159, 0.6368], ["Al", 0.8062, 0.9528, 0.8281], ["O", 0.7869, 0.0066, 0.6801], ["Al", 0.1376, 0.4672, 0.9479], ["O", 0.4424, 0.9438, 0.9587], ["O", 0.6414, 0.34, 0.6338], ["O", 0.8923, 0.5126, 0.9104], ["O", 0.1767, 0.3448, 0.6336], ["O", 0.3494, 0.2113, 0.9628], ["O", 0.9662, 0.8008, 0.9083], ["Al", 0.4779, 0.3175, 0.6445], ["O", 0.3246, 0.0833, 0.872], ["O", 0.1204, 0.3683, 0.7365], ["Sc", 0.4805, 0.362, 0.9355], ["Al", 0.6931, 0.221, 0.7257], ["Al", 0.3468, 0.2268, 0.8505], ["Al", 0.8847, 0.3794, 0.6879], ["Al", 0.8339, 0.996, 0.6462], ["O", 0.3067, 0.4847, 0.6851], ["O", 0.3674, 0.6435, 0.6346], ["O", 0.8578, 0.6743, 0.6333], ["O", 0.7132, 0.2301, 0.6866], ["O", 0.145, 0.9391, 0.7413], ["O", 0.1575, 0.4781, 0.912], ["Sc", 0.9236, 0.4198, 0.8739], ["Al", 0.1188, 0.0884, 0.7399], ["O", 0.3138, 0.3397, 0.9146], ["O", 0.0022, 0.0401, 0.6333], ["O", 0.9903, 0.4766, 0.9625], ["O", 0.5428, 0.0408, 0.8821], ["O", 0.2894, 0.7801, 0.9138], ["Sc", 0.6338, 0.063, 0.6631], ["Al", 0.0355, 0.5852, 0.7919], ["O", 0.3802, 0.4946, 0.8126], ["O", 0.1762, 0.6187, 0.8155], ["O", 0.0575, 0.1398, 0.9056], ["O", 0.1973, 0.0014, 0.9233], ["Al", 0.9556, 0.674, 0.8838], ["Al", 0.8571, 0.5083, 0.9457], ["Al", 0.7923, 0.988, 0.7169], ["O", 0.0686, 0.6098, 0.7543], ["O", 0.1692, 0.8446, 0.6352], ["Al", 0.147, 0.3443, 0.7012], ["O", 0.6934, 0.3817, 0.9599], ["O", 0.4369, 0.9678, 0.827], ["O", 0.8662, 0.3657, 0.7264], ["Al", 0.3151, 0.9953, 0.6486], ["O", 0.538, 0.3175, 0.8546], ["O", 0.5053, 0.8525, 0.6732], ["Al", 0.0517, 0.6774, 0.6615], ["Al", 0.5214, 0.5131, 0.7947], ["Sc", 0.228, 0.8056, 0.8381], ["O", 0.6511, 0.8172, 0.7282], ["Sc", 0.0953, 0.0039, 0.8839], ["Al", 0.4588, 0.3309, 0.7385], ["O", 0.2033, 0.2388, 0.8612], ["O", 0.1584, 0.8085, 0.9627], ["O", 0.3537, 0.9859, 0.6837], ["O", 0.524, 0.5234, 0.9608], ["O", 0.8416, 0.8306, 0.8092], ["Al", 0.2935, 0.7804, 0.9497], ["Al", 0.5334, 0.7322, 0.6539], ["Al", 0.1968, 0.5212, 0.6567], ["Sc", 0.3811, 0.0095, 0.9156], ["O", 0.3933, 0.8622, 0.726], ["Al", 0.5183, 0.1815, 0.8768], ["O", 0.8143, 0.5568, 0.8632], ["O", 0.2964, 0.1961, 0.7268], ["O", 0.1583, 0.1403, 0.7761], ["O", 0.0528, 0.8202, 0.8582]]}, "definitions": "The barrier for holes is the channel's valence edge less the insulator's, and that for electrons is the insulator's conduction edge less the channel's. By our own rule, the glass's valence edge passes over one filled level for every 20 anions, which in oxides usually puts it 0.2 to 0.7 eV under the highest, and with nitrogen can put it further. Its conduction edge passes over up to as many empty levels that are spread over fewer than ten atoms.", "run_times": ["r²SCAN and HSE06 on the channel's crystal (4 atoms): 11 s on 16 vCPUs (Intel Xeon).", "melt, quench and vibrations of the glass with PET-MAD, 6 runs (125 atoms): 2,991 to 3,122 s each on 4 vCPUs (AMD EPYC).", "r²SCAN relaxation of the glass in the DFT code, 6 runs (125 atoms): 108 to 453 s each on 16 vCPUs (AMD EPYC, Intel Xeon).", "levels of the glass in the DFT code, once with HSE06 and twice with dielectric-dependent PBE0, 6 runs (125 atoms): 178 to 411 s each on 16 vCPUs (AMD EPYC, Intel Xeon).", "melt and quench of the insulator on the channel with PET-MAD, 10 runs (302 atoms): 1,037 to 1,952 s each on 16 vCPUs (AMD EPYC, Intel Xeon).", "r²SCAN relaxation of the stack in the DFT code, 10 runs (392 atoms): 285 to 1,495 s each on 16 vCPUs (AMD EPYC, Intel Xeon)."]}